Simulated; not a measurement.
{"formula": "In3AsSe3", "space_group": "Cm", "property": "point defect", "of": {"defect": "P on Se's site", "site": ["Se", "2a", 0.6791, 0, 0.5337]}, "method": {"name": "HSE06 supercell at one k-point, with the atoms held where r²SCAN+rVV10 left them after a search in PBEsol, and corrected for its size", "program": "VASP 6.6.1, with our DFT code for the band gap and the permittivities, and pydefect 0.10.1 for the correction", "known_error": "Only two deep acceptors' levels were checked, which were 0.06 and 0.13 eV deeper than measured; it binds localised holes less deeply than our study in r²SCAN, by up to 2 eV in the widest gaps."}, "notes": ["Only the nearest neighbours are listed, so longer bonds may be left out."], "caution": "Some of these results are doubtful; see the notes after them.", "values": {"host_band_gap_eV": 0.91, "stable_charges": [1, 0, -1], "further_charges_may_be_stable": true, "transition_levels": [{"charges": "+1/0", "above_valence_band_eV": 0.33, "below_conduction_band_eV": 0.57}, {"charges": "0/-1", "above_valence_band_eV": 0.35, "below_conduction_band_eV": 0.55}]}, "structure": {"cell": {"a": 13.842, "b": 4.151, "c": 7.222, "beta": 100.05}, "sites": [["In", "2a", 0, 0, 0], ["In", "2a", 0.2285, 0, 0.7639], ["In", "2a", 0.488, 0, 0.4961], ["As", "2a", 0.4215, 0, 0.8107], ["Se", "2a", 0.1847, 0, 0.0887], ["Se", "2a", 0.6791, 0, 0.5337], ["Se", "2a", 0.9121, 0, 0.2988]], "relaxed_in": "r²SCAN+rVV10", "starting_structure": "a calculated one from the Materials Project"}, "ground_state": {"method": "r²SCAN+rVV10", "program": "our DFT code", "energy_above_hull_meV_per_atom": 18, "magnetic_order": "none"}, "notes_on_the_results": {"notes": ["Charges from +1 to −3 were calculated, in a supercell of 56 atoms whose images lie 11.0 Å apart. There, at one mean-value k-point, away from Γ, VASP relaxed 19 defect structures with PBEsol, and then, with r²SCAN+rVV10, the best at each charge that the defect held. A relaxation stops, often at its first step in the second functional, once it is predicted to gain under 4 meV more in the first or 8 meV in the second, and that gain is counted. One that runs out of steps may have up to 50 meV left. The size correction (after Kumagai and Oba) uses a static permittivity of 10.1 to 16.7 by axis, from our DFT code's perturbation theory with r²SCAN. That functional gives this crystal a direct gap of only 0.50 eV, so the permittivity is a rough one, from a coarse k-mesh that avoids the points of high symmetry. Of three sites it is on the one that is lowest at a charge of −1, by 0.07 and 0.90 eV in PBEsol. Its other charges were started only there, and on another site its levels may differ.", "VASP then ran HSE06 on four of the defect's structures and on the perfect cell, with the atoms held. Those are the states that were stable in r²SCAN or might become so, and the hybrid hasn't tested any other charge. The valence-band top is the perfect cell's highest level, moved by r²SCAN's step from its k-point to the true top, and the gap of 0.9 eV is HSE06's by our DFT code.", "As the Fermi level rises through the gap, the defect's charge goes from +1 to 0, then −1. (+1/0) lies 0.33 eV above the valence-band top and 0.57 eV below the conduction-band bottom. (0/−1) lies 0.35 eV above the valence-band top and 0.55 eV below the conduction-band bottom.", "Counting from the valence-band top, the study from r²SCAN+rVV10's energies, in the same gap, has (0/−1) at 0.47 eV. That study's energy at a charge of 0 isn't plain r²SCAN's, whose self-interaction tends to spread a carrier. The trapped hole's energy is taken from its orbital, as calculated in the same structure without that carrier.", "At a charge of −1, it has 3 In at 2.50 to 2.54 Å, where Se had 3 In at 2.61 to 2.67 Å. At a charge of 0, with one unpaired electron and 80% of the atoms' spin on two Se, it has 3 In at 2.48 to 2.53 Å, where Se had 3 In at 2.61 to 2.67 Å. At a charge of +1, it has 3 In at 2.49 to 2.55 Å, where Se had 3 In at 2.61 to 2.67 Å, and 4 Se atoms have moved 0.8 to 0.9 Å off their sites.", "With self-interaction taken out, the study in r²SCAN traps a hole 0.47 eV from the valence-band top, at a charge of 0. Methods can differ by half an eV or more on such a carrier, even on one structure.", "No starting structure put a second hole into the first one's distortion, so a state with two may lie lower than any here, which would deepen its level or add one.", "The charge 0 is stable by only 0.01 eV, which is within this method's error, so it may not be stable at all. In the study in r²SCAN, the last hole at a charge of +1 is bound hardly more deeply, if at all, than one that traps itself in the perfect crystal, which gains 0.15 eV with its self-interaction avoided. So it may belong or pass to the host, and that charge may not be stable.", "The remaining notes are on the crystal's structure and ground state.", "In r²SCAN+rVV10, a gap as narrow as this crystal's is often half the real one, or less."]}, "run_times": {"this_property": ["Our DFT code, r²SCAN single point, 2 runs (7 atoms): 6 s (48 k-points) and 22 s (200 k-points) on 4 vCPUs (Intel Xeon).", "Our DFT code, r²SCAN single point with band energies, 3 runs (7 atoms): from 18 s (120 k-points, bands at 16 k-points) to 27 s (120 k-points, bands at 194 k-points) on 4 vCPUs, summing to 69 s.", "Our DFT code, HSE06 single point with band energies (7 atoms, 80 k-points, bands at 1 k-point): 2.5 min on 16 vCPUs (AMD EPYC).", "Our DFT code, r²SCAN DFPT permittivity and Born charges with their ground state (7 atoms, 48 k-points): 6.0 min on 4 vCPUs (Intel Xeon Platinum 8488C).", "Our DFT code, r²SCAN DFPT Γ-point phonons with their ground state (7 atoms, 48 k-points): 37 min on 4 vCPUs (Intel Xeon).", "pydefect, finite-size charge corrections, 32 runs: 2 to 3 s each on 4 vCPUs, summing to 73 s.", "Its runs, timed or not, include those on the perfect crystal, and the semilocal search for the defect's structures."]}}